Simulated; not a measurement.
{"formula": "Na4MnSbO6", "space_group": "P1", "property": "magnetic ground state among collinear orders", "method": {"name": "r²SCAN+U (U = 1.7 eV on Mn)", "program": "dft", "known_error": "On oxides and halides with a U in our tests, it told rightly whether a magnet has a net moment or is an antiferromagnet in 158 of 184, missed measured ordered moments by 0.3 μB on average, and gave an order to 10 of 11 that really have none. Its competing phases and elements may have used any of our builds. Put on one zero, their energies agreed within 0.13 meV per atom in nine of ten, but about one magnetic run in fifty ended in another state."}, "notes": ["The moments are spins alone, and a site's is that within a sphere whose radius is about 0.4 of its atom's shortest bond.", "A label such as O5 counts that element's sites, in the structure's order.", "The values with spin–orbit coupling rest on a further run, with no atom moved and the spins started along c. All the others leave it out.", "In our tests on oxides, the gap in r²SCAN with a U missed measured ones by 0.5 eV on average, and was about as often too wide as too narrow."], "caution": "Some of these results are doubtful; see the notes after them.", "values": {"magnetic_order": "ferromagnetic", "kind_of_order_is_decided_in_this_method": false, "net_moment_μB_per_formula_unit": 4.0, "magnetisation_T": 0.34, "site_moments_μB": {"Mn": 3.42, "O5": 0.05, "O6": 0.05}, "with_spin_orbit": {"sizes_of_spin_moments_μB": {"Mn": 3.42}, "net_spin_moment_μB_per_formula_unit": 4.0}, "without_it_on_the_same_k_points": {"sizes_of_spin_moments_μB": {"Mn": 3.42}, "net_spin_moment_μB_per_formula_unit": 4.0}, "list_of_orders": [{"order": "parallel spins", "energy_meV_per_magnetic_atom": 0}, {"order": "spins opposed in half of the Mn–Mn pairs at 5.38 Å, none at 5.67 Å and none at 6.48 Å", "energy_meV_per_magnetic_atom": 0.3}, {"order": "spins opposed in none of the Mn–Mn pairs at 5.38 Å, all at 5.67 Å and all at 6.48 Å", "energy_meV_per_magnetic_atom": 0.3}, {"order": "spins opposed in half of the Mn–Mn pairs at 5.38 Å, all at 5.67 Å and none at 6.48 Å", "energy_meV_per_magnetic_atom": 0.4}, {"order": "spins opposed in all of the Mn–Mn pairs at 5.38 Å, all at 5.67 Å and none at 6.48 Å", "energy_meV_per_magnetic_atom": 0.8}]}, "structure": {"cell": {"a": 5.379, "b": 5.383, "c": 5.673, "alpha": 71.73, "beta": 80.33, "gamma": 61.81}, "sites": [["Na", "1a", 0, 0, 0], ["Na", "1a", 0.0079, 0.4928, 0.4991], ["Na", "1a", 0.3116, 0.8399, 0.5039], ["Na", "1a", 0.6786, 0.1569, 0.4914], ["Mn", "1a", 0.3388, 0.3355, 0.9994], ["Sb", "1a", 0.6709, 0.6727, 0.9985], ["O", "1a", -0.0001, 0.3085, 0.1943], ["O", "1a", 0.3745, 0.5546, 0.2025], ["O", "1a", 0.3755, 0.0673, 0.8034], ["O", "1a", 0.6253, 0.444, 0.7968], ["O", "1a", 0.649, 0.8948, 0.2243], ["O", "1a", 0.9732, 0.729, 0.7734]], "relaxed_in": "r²SCAN+U (U = 1.7 eV on Mn)", "starting_structure": "a guess, made by putting other elements into another crystal's structure, and relaxing or resizing it with learned potentials"}, "ground_state": {"method": "r²SCAN+U", "program": "dft", "energy_above_hull_meV_per_atom": 6}, "notes_on_the_results": {"notes": ["By their coarse meshes of k-points, the list's energies can be several meV off.", "The lowest orders that were compared lie within 1 meV per magnetic atom of each other, so in this method the crystal would order only below about 10 K, if at all, unless other pairs of spins couple more strongly.", "The magnetic order is undecided, since the lowest states are too close to rank with confidence. One of them has opposed spins and no net moment, and the values are for another.", "This is the lowest state found from eight collinear starts. The list's distances and energies, per Mn, are from rougher runs with fewer k-points, on the structure relaxed from parallel spins. With the full k-points, and relaxed only where that promised a gain, the best other state lies 0.3 meV per Mn higher. The gap depends on the order: in r²SCAN+U and on the same k-points, another state, with opposed spins and no net moment, has a gap that is 0.18 eV wider. The list leaves out further states, from +0.5 up.", "The electrons with a U may settle in several states, and this is the lowest that a search found in this cell."]}}